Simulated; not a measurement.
{"formula": "MnInPuCl6", "space_group": "P-31c", "property": "Bader charges", "method": {"name": "r²SCAN+U (U = 1.7 eV on Mn and 1 eV on Pu), with Bader's analysis of the density", "program": "our DFT code", "known_error": "In our tests on over 100 crystals, our DFT code's and VASP's mean charges of an element differed by 0.01 e in the median, and by about 0.3 e at most, in perchlorates, where our DFT code's match a calculation with all the electrons."}, "notes": ["A Bader charge is not an oxidation state: in a salt it's usually smaller, and in an alloy it also counts how the atoms share the space.", "Our own script averages the atoms' charges, and gives any maximum of the density on a bond between two like atoms of a non-metal or metalloid to those atoms.", "The values leave out spin–orbit coupling.", "The remaining notes are on the crystal's structure and ground state.", "In our tests on five chlorides and bromides, the gap in r²SCAN with a U was up to 1.5 eV too narrow.", "With spin–orbit coupling a gap in r²SCAN+U is usually too narrow, so it needn't be nearer the real one than the gap without.", "r²SCAN+U can choose the wrong magnetic order, or give one to a crystal that really has none."], "caution": "The crystal's structure or ground state is in some doubt; see the notes after the results.", "structure": {"cell": {"a": 6.906, "c": 13.63}, "sites": [["Mn", "2c", "1/3", "2/3", 0.25], ["In", "2b", 0, 0, 0], ["Pu", "2d", "2/3", "1/3", 0.25], ["Cl", "12i", 0.0201, 0.3778, 0.1412]], "relaxed_in": "r²SCAN+U (U = 1.7 eV on Mn and 1 eV on Pu)", "starting_structure": "a calculated one from the Alexandria database"}, "values": {"mean_charges_e": {"Mn": 1.46, "In": 0.85, "Pu": 2.07, "Cl": -0.73}, "mean_basin_volumes_Å3": {"Mn": 11.5, "In": 33.1, "Pu": 20.7, "Cl": 34.2}}, "ground_state": {"method": "r²SCAN+U", "program": "our DFT code", "energy_above_hull_meV_per_atom": 34, "magnetic_order": "antiferromagnetic"}, "notes_on_the_results": {"notes": ["The basins leave out 4% of the cell, where the density is under 0.001 electrons per bohr³.", "The remaining notes are on the crystal's structure and ground state.", "The ground state's moments on plutonium are the spins alone, without the orbital moments that spin–orbit coupling brings. The real moments on plutonium, and their order, may be quite different, or they may vanish.", "An order of the f orbitals strains the crystal by up to 0.2% and shifts atoms by up to 0.02 Å, which is averaged out in the structure that is given."]}, "run_times": {"this_property": ["Our DFT code, r²SCAN+U single point with Bader charges (18 atoms, 75 k-points, spin-polarised): 2.6 min on 16 vCPUs (Intel Xeon)."]}}